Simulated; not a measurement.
{"formula": "C17H14O3S2", "space_group": "P-1", "property": "effective masses", "method": {"name": "r²SCAN+rVV10 without spin–orbit coupling or phonons, as the bare bands' conductivity masses, averaged over each edge's carriers at 300 K", "program": "The DFT code and BoltzTraP2 26.3.1"}, "notes": ["A carrier's mass is the harmonic mean over directions.", "The distance to the next band is the least at one k-point, among the states within 0.1 eV of the edge.", "A density-of-states mass gives the effective density of states at 300 K, and can lie under the conductivity mass where a band isn't parabolic.", "Values are capped at 50 mₑ. A heavier mass is only rough, and the interpolation's noise can make it far too light.", "Coordinates of k are in the reciprocal axes of the conventional cell.", "The remaining notes are on the crystal's structure and ground state.", "In a crystal of molecules, the gap in r²SCAN+rVV10 was typically 35 to 45% narrower than by G₀W₀ in our tests."], "caution": "Some of these results are doubtful; see the notes after them.", "structure": {"cell": {"a": 5.454, "b": 11.68, "c": 12.248, "alpha": 113.89, "beta": 93.65, "gamma": 95.05}, "sites": [["C", "2i", 0.0084, 0.4264, 0.3394], ["C", "2i", 0.0355, 0.2876, 0.7005], ["C", "2i", 0.0502, 0.7034, 0.7222], ["C", "2i", 0.0768, 0.3847, 0.817], ["C", "2i", 0.1062, 0.2276, 0.1963], ["C", "2i", 0.1447, 0.9649, 0.8479], ["C", "2i", 0.1664, 0.7203, 0.388], ["C", "2i", 0.1884, 0.1917, 0.672], ["C", "2i", 0.2227, 0.4893, 0.323], ["C", "2i", 0.2632, 0.3852, 0.8991], ["C", "2i", 0.2552, 0.8028, 0.0747], ["C", "2i", 0.2868, 0.6261, 0.3949], ["C", "2i", 0.3197, 0.29, 0.178], ["C", "2i", 0.3781, 0.419, 0.2412], ["C", "2i", 0.3768, 0.191, 0.7532], ["C", "2i", 0.4166, 0.2892, 0.8677], ["C", "2i", 0.4779, 0.1668, 0.4301], ["H", "2i", 0.0403, 0.5405, 0.1558], ["H", "2i", 0.1139, 0.5203, 0.5976], ["H", "2i", 0.1213, 0.9563, 0.7555], ["H", "2i", 0.119, 0.7749, -0.0031], ["H", "2i", 0.1492, 0.0628, 0.9105], ["H", "2i", 0.1618, 0.1154, 0.583], ["H", "2i", 0.1609, 0.8166, 0.1544], ["H", "2i", 0.2172, 0.749, 0.7066], ["H", "2i", 0.2922, 0.4599, 0.9889], ["H", "2i", 0.3178, 0.9304, 0.8642], ["H", "2i", 0.3679, 0.891, 0.0892], ["H", "2i", 0.4377, 0.236, 0.1132], ["H", "2i", 0.4908, 0.1148, 0.7263], ["H", "2i", 0.4556, 0.5338, 0.774], ["O", "2i", 0.0622, 0.1019, 0.129], ["O", "2i", 0.3388, 0.0896, 0.3465], ["O", "2i", 0.4024, 0.7014, 0.0471], ["S", "2i", 0.2766, 0.8723, 0.4957], ["S", "2i", 0.465, 0.3315, 0.4934]], "relaxed_in": "r²SCAN+rVV10", "starting_structure": "a measured one from the Crystallography Open Database"}, "values": {"electron_mass_mₑ": 6.0, "electron_masses_by_direction_mₑ": {"at 9° from a": 3.7, "at 15° from b": 5.0, "at 2° from the normal to the ab plane": 34}, "electron_density_of_states_mass_mₑ": 6.0, "effective_density_of_conduction_states_at_300_K_per_cm3": 3.7e+20, "conduction_bottom_at": "zone-boundary point k = (0.5, −0.5, 0)", "distance_to_the_next_conduction_band_eV": 0.0, "hole_mass_mₑ": 22, "hole_masses_by_direction_mₑ": {"along a": 11, "at 6° from b": 23, "at 3° from the normal to the ab plane": "over 50"}, "hole_density_of_states_mass_mₑ": 12, "effective_density_of_valence_states_at_300_K_per_cm3": 1.1e+21, "valence_top_at": "zone-boundary point k = (0, 0, 0.5)", "distance_to_the_next_valence_band_eV": 0.0}, "ground_state": {"method": "r²SCAN+rVV10", "program": "dft", "energy_above_hull_meV_per_atom": 215, "magnetic_order": "none"}, "notes_on_the_results": {"notes": ["Holes, whose edge lies at the zone-boundary point k = (0, 0, 0.5): 11.3 mₑ along a, 23.1 at 6° from b and 320 at 3° from the normal to the ab plane, with a harmonic mean of 22.3. Their density-of-states mass, with all bands and valleys, is 12.4 mₑ. At the edge's own wavevector, the next band lies 0.07 eV lower. Among the states within 0.1 eV of the edge, that vertical distance falls to zero.", "HSE06 puts the conduction bottom at zone-boundary point k = (0.5, −0.5, 0.5), so the electrons' masses may differ from these."], "on_the_method": {"known_error": "We have no test on crystals of molecules or on bands as narrow as its electrons' and holes', whose masses depend strongly on the functional, and whose real carriers often hop as small polarons."}}, "run_times": {"this_property": ["r²SCAN+rVV10 single point with band energies, 4 runs (72 atoms, 16 k-points): from 35 s (bands at 43 k-points) to 2.4 min (bands at 320 k-points) on 16 vCPUs (Intel Xeon), summing to 6.0 min.", "BoltzTraP2, band interpolation and Boltzmann transport (72 atoms, 7 bands, 300 irreducible k-points): 3 s on 4 vCPUs (AMD EPYC).", "Together these used 96 vCPU-minutes."]}}